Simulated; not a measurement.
{"formula": "CaSiO3", "space_group": "P-1", "property": "electric field gradients and quadrupole couplings", "method": {"name": "r²SCAN", "program": "dft", "known_error": "In our tests on 74 crystals, 83 quadrupole couplings of various elements lay typically 10% from the measured ones, and within 25% four times in five, though small ones can be far off."}, "notes": ["The gradients are for atoms at rest. Vzz is the tensor's principal value of largest size. A coupling is the size of eQVzz/h, for the isotope's tabulated quadrupole moment Q (Stone, IAEA, INDC(NDS)-0833, 2021). A site's number counts its element's sites in the structure's order.", "The remaining notes are on the crystal's structure and ground state.", "The gap in r²SCAN is typically 20 to 30% too narrow, by our tests."], "values": {"sites": {"Ca1": {"Vzz_1e21_V_per_m2": 1.33, "asymmetry": 0.52, "isotope": "43Ca", "quadrupole_coupling_size_MHz": 1.31, "highest_NQR_line_MHz": 0.273}, "Ca2": {"Vzz_1e21_V_per_m2": -2.4, "asymmetry": 0.43, "isotope": "43Ca", "quadrupole_coupling_size_MHz": 2.37, "highest_NQR_line_MHz": 0.498}, "Ca3": {"Vzz_1e21_V_per_m2": -2.35, "asymmetry": 0.4, "isotope": "43Ca", "quadrupole_coupling_size_MHz": 2.32, "highest_NQR_line_MHz": 0.488}, "Si1": {"Vzz_1e21_V_per_m2": -3.64, "asymmetry": 0.43}, "Si2": {"Vzz_1e21_V_per_m2": -4.06, "asymmetry": 0.44}, "Si3": {"Vzz_1e21_V_per_m2": -4.59, "asymmetry": 0.56}, "O1": {"Vzz_1e21_V_per_m2": 4.2, "asymmetry": 0.12, "Vzz_axis": "towards a neighbouring Si", "isotope": "17O", "quadrupole_coupling_size_MHz": 2.6, "highest_NQR_line_MHz": 0.777}, "O2": {"Vzz_1e21_V_per_m2": 4.17, "asymmetry": 0.17, "Vzz_axis": "towards a neighbouring Si", "isotope": "17O", "quadrupole_coupling_size_MHz": 2.58, "highest_NQR_line_MHz": 0.771}, "O3": {"Vzz_1e21_V_per_m2": 3.91, "asymmetry": 0.24, "Vzz_axis": "towards a neighbouring Si", "isotope": "17O", "quadrupole_coupling_size_MHz": 2.42, "highest_NQR_line_MHz": 0.719}, "O4": {"Vzz_1e21_V_per_m2": 4.09, "asymmetry": 0.09, "Vzz_axis": "towards a neighbouring Si", "isotope": "17O", "quadrupole_coupling_size_MHz": 2.53, "highest_NQR_line_MHz": 0.758}, "O5": {"Vzz_1e21_V_per_m2": 8.34, "asymmetry": 0.08, "Vzz_axis": "along b", "isotope": "17O", "quadrupole_coupling_size_MHz": 5.16, "highest_NQR_line_MHz": 1.55}, "O6": {"Vzz_1e21_V_per_m2": 4.68, "asymmetry": 0.05, "Vzz_axis": "towards a neighbouring Si", "isotope": "17O", "quadrupole_coupling_size_MHz": 2.9, "highest_NQR_line_MHz": 0.869}, "O7": {"Vzz_1e21_V_per_m2": 4.9, "asymmetry": 0.42, "Vzz_axis": "towards a neighbouring Si", "isotope": "17O", "quadrupole_coupling_size_MHz": 3.03, "highest_NQR_line_MHz": 0.881}, "O8": {"Vzz_1e21_V_per_m2": 8.02, "asymmetry": 0.51, "Vzz_axis": "at 21° to its shortest bond (to Si)", "isotope": "17O", "quadrupole_coupling_size_MHz": 4.97, "highest_NQR_line_MHz": 1.42}, "O9": {"Vzz_1e21_V_per_m2": 8.01, "asymmetry": 0.52, "Vzz_axis": "at 21° to its shortest bond (to Si)", "isotope": "17O", "quadrupole_coupling_size_MHz": 4.96, "highest_NQR_line_MHz": 1.42}}}, "structure": {"cell": {"a": 7.075, "b": 7.319, "c": 7.926, "alpha": 103.42, "beta": 95.33, "gamma": 90.06}, "sites": [["Ca", "2i", 0.029, 0.2509, 0.0054], ["Ca", "2i", 0.2601, 0.9235, 0.6994], ["Ca", "2i", 0.2633, 0.4295, 0.7041], ["Si", "2i", 0.2302, 0.5461, 0.3152], ["Si", "2i", 0.2307, 0.112, 0.315], ["Si", "2i", 0.4434, 0.7764, 0.1032], ["O", "2i", 0.0346, 0.5634, 0.1983], ["O", "2i", 0.0357, 0.036, 0.1963], ["O", "2i", 0.2346, 0.1269, 0.5184], ["O", "2i", 0.2358, 0.6326, 0.5199], ["O", "2i", 0.2724, 0.3207, 0.2798], ["O", "2i", 0.2998, 0.7312, 0.9289], ["O", "2i", 0.3299, 0.2265, 0.902], ["O", "2i", 0.4063, 0.6292, 0.2296], ["O", "2i", 0.4074, 0.9877, 0.2276]], "relaxed_in": "r²SCAN", "starting_structure": "a measured one from the Crystallography Open Database"}, "ground_state": {"method": "r²SCAN", "program": "dft", "energy_above_hull_meV_per_atom": 0, "magnetic_order": "none"}, "notes_on_the_results": {"notes": ["By Löwdin's projections, O5's p orbital along the axis of Vzz holds 1.60 electrons, and the two across it 1.81 each on average; O8's p orbital along the axis of Vzz holds 1.60 electrons, and the two across it 1.80 each on average; O9's p orbital along the axis of Vzz holds 1.60 electrons, and the two across it 1.80 each on average. These counts move charge from anions to cations, so they compare only between sites with like neighbours, and to about 0.03 electron. They can explain a change of tens of percent in a gradient, but no smaller one."]}, "run_times": {"this_property": ["r²SCAN single point with electric field gradients (30 atoms, 96 k-points): 13 s on 16 vCPUs (AMD EPYC).", "r²SCAN single point (30 atoms, 96 k-points): 27 s on 16 vCPUs (Intel Xeon).", "Together these used 11 vCPU-minutes."]}}